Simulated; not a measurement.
{"formula": "Na4LiIO6", "space_group": "C2/m", "property": "band gap", "method": {"name": "HSE06, without phonons or spin–orbit coupling, but for the values that name the coupling", "program": "dft", "known_error": "In our tests on crystals other than halides to which it gave 4 to 6 eV, HSE06 missed 14 measured band gaps by 0.4 eV on average, nearly always too narrow, and 28 edges of absorption by as much, either way."}, "notes": ["HSE06's band edges were sought on its k-mesh, at points where the ground state's bands lie at or near their edges, and where its own levels pointed to a narrower gap. So a place that symmetry doesn't fix is usually taken from those bands, and is only rough.", "The change that spin–orbit coupling makes to the gap is from HSE06 made self-consistent with it.", "Coordinates of k are in the reciprocal axes of the conventional cell."], "values": {"band_gap_eV": 4.14, "gap_type": "indirect", "valence_top_at": "near k = (0.47, 0.06, −0.52)", "conduction_bottom_at": "Γ", "least_direct_gap_eV": 4.41, "least_direct_gap_at": "Γ", "band_gap_with_spin_orbit_eV": 4.15, "least_direct_gap_with_spin_orbit_eV": 4.42}, "structure": {"cell": {"a": 5.749, "b": 9.649, "c": 5.657, "beta": 116.82}, "sites": [["Na", "4g", 0, 0.3236, 0], ["Na", "4h", 0, 0.1658, 0.5], ["Li", "2a", 0, 0, 0], ["I", "2d", 0, 0.5, 0.5], ["O", "4i", 0.3099, 0, 0.6949], ["O", "8j", 0.2296, 0.3631, 0.7334]], "relaxed_in": "r²SCAN", "starting_structure": "a calculated one, made by putting other elements into a structure from the Materials Project or the Crystallography Open Database and relaxing it with the learned potential PET-OMat"}, "ground_state": {"method": "r²SCAN", "program": "dft", "energy_above_hull_meV_per_atom": 5, "band_gap_eV": 2.96, "band_gap_with_spin_orbit_eV": 2.97, "magnetic_order": "none"}, "run_times": {"this_property": ["HSE06 single point with band energies, 2 runs (12 atoms, bands at 1 k-point): 9 s (3×3×3 k-mesh) and 12 s (4×4×4 k-mesh) on 16 vCPUs (Intel Xeon).", "HSE06+SOC single point with band energies (12 atoms, 3×3×3 k-mesh, bands at 1 k-point): 74 s on 16 vCPUs (Intel Xeon).", "Together these used 25 vCPU-minutes."]}}